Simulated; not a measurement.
{"formula": "NiO", "space_group": "Fm-3m", "property": "the electronic and static permittivities, Born charges and optical vibrations at Γ", "method": {"name": "a repeat of the dielectric response, starting from the crystal as relaxed in r²SCAN+U (U = 2.4 eV on Ni)", "program": "VASP 6.6.1", "the_first_calculation_was_run_in": "r²SCAN+U, with HSE06's ε∞", "as_run": ["The repeat took the electronic permittivity from our DFT code, so it doesn't test that."], "by_quantity": ["static permittivity: r²SCAN+U, with HSE06's ε∞; with our DFT code's ε∞"], "the_first_calculation_in_general": "Perturbation theory gives the electronic permittivity and, except in most magnets, the Born charges. Where it can't take the ground state's functional, another stands in. Harmonic vibrations give the ions' part. Against measurements, r²SCAN's electronic permittivity was typically 5% off (HSE06's 2%), at worst 31% high or 66% low, and the top frequency 3%. Across 120 crystals, r²SCAN's static permittivity was typically 4% off below 20, and 21% above. Our DFT code gives the electrons' response and force constants. A repeat uses VASP. Our own scripts take slopes where runs give only forces or Berry phases, impose symmetry and sum rules, find the modes, and apply Gonze and Lee's formulas."}, "notes": ["The repeat took the electronic permittivity from our DFT code, so it doesn't test that."], "structure": {"cell": {"a": 4.183}, "sites": [["Ni", "4a", 0, 0, 0], ["O", "4b", 0.5, 0.5, 0.5]], "relaxed_in": "r²SCAN+U (U = 2.4 eV on Ni)", "starting_structure": "a measured one from the Crystallography Open Database"}, "values": {"static_permittivity": "11.4 (with our DFT code's ε∞)", "lowest_optical_vibration_at_Γ_in_cm⁻¹": 397, "highest_vibration_at_Γ_without_the_longitudinal_shift_in_cm⁻¹": 397, "highest_vibration_at_Γ_with_the_longitudinal_shift_in_cm⁻¹": 593}, "notes_on_the_results": {"notes": ["VASP calculated the Born charges from Berry phases, and the vibrations at Γ from displacements, in r²SCAN+U, for the crystal as our DFT code relaxed it, in its magnetic order and averaged over that order's domains.", "Born charges in e, as means over directions: Ni +2.15, O −2.15.", "Optical vibrations at Γ, without the longitudinal shift, in cm⁻¹: 397* (×3). Those marked * are infrared-active. With our DFT code's electronic permittivity, the highest frequency with the field of a long polar wave is 593 cm⁻¹.", "With our DFT code's electronic part, whose mean is 5.11, VASP's charges and vibrations give a static permittivity of 11.4."]}, "run_times": {"this_calculation": ["VASP, r²SCAN+U forces in one displaced cell for Γ phonons, 4 runs (4 atoms, 256 k-points, spin-polarised): 33 to 86 s each on 16 vCPUs, summing to 4.5 min.", "VASP, r²SCAN+U single point with Berry-phase polarisation, 3 runs (4 atoms, 8×8×8 k-mesh, spin-polarised): 76 s to 2.2 min each on 16 vCPUs (AMD EPYC), summing to 5.3 min.", "Together these used 2.6 vCPU-hours."]}}